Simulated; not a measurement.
{"formula": "Pb2SiO4", "space_group": "C2/c", "property": "electric field gradients and quadrupole couplings", "method": {"name": "r²SCAN", "program": "dft", "known_error": "In our tests on 74 crystals, 83 quadrupole couplings of various elements lay typically 10% from the measured ones, and within 25% four times in five, though small ones can be far off."}, "notes": ["The gradients are for atoms at rest. Vzz is the tensor's principal value of largest size. A coupling is the size of eQVzz/h, for the isotope's tabulated quadrupole moment Q (Stone, IAEA, INDC(NDS)-0833, 2021). A site's number counts its element's sites in the structure's order.", "Spin–orbit coupling is left out, which can move the gradients at and beside Pb. In our tests it moved some heavy elements' by next to nothing, and Bi's in Bi₂Se₃ by over half.", "We haven't compared a gradient at Pb1, Pb2, Pb3 and Pb4 with measurement, so the known error doesn't cover it.", "The remaining notes are on the crystal's structure and ground state.", "The gap in r²SCAN is typically 20 to 30% too narrow, by our tests.", "With spin–orbit coupling a gap in r²SCAN is usually too narrow, so it needn't be nearer the real one than the gap without."], "caution": "Some of these results are doubtful; see the notes after them.", "values": {"sites": {"Pb1": {"Vzz_1e21_V_per_m2": -38.4, "asymmetry": 0.52}, "Pb2": {"Vzz_1e21_V_per_m2": -37.5, "asymmetry": 0.89}, "Pb3": {"Vzz_1e21_V_per_m2": -42.9, "asymmetry": 0.21}, "Pb4": {"Vzz_1e21_V_per_m2": -43.8, "asymmetry": 0.09}, "Si1": {"Vzz_1e21_V_per_m2": 2.71, "asymmetry": 0.89}, "Si2": {"Vzz_1e21_V_per_m2": 2.6, "asymmetry": 0.86}, "O1": {"Vzz_1e21_V_per_m2": 8.88, "asymmetry": 0.08, "Vzz_axis": "at 18° to its shortest bond (to Si)", "isotope": "17O", "quadrupole_coupling_size_MHz": 5.49, "highest_NQR_line_MHz": 1.65}, "O2": {"Vzz_1e21_V_per_m2": 8.78, "asymmetry": 0.11, "Vzz_axis": "at 18° to its shortest bond (to Si)", "isotope": "17O", "quadrupole_coupling_size_MHz": 5.43, "highest_NQR_line_MHz": 1.63}, "O3": {"Vzz_1e21_V_per_m2": 9.28, "asymmetry": 0.05, "Vzz_axis": "along b (towards a neighbouring Si)", "isotope": "17O", "quadrupole_coupling_size_MHz": 5.74, "highest_NQR_line_MHz": 1.72}, "O4": {"Vzz_1e21_V_per_m2": 4.59, "asymmetry": 0.56, "Vzz_axis": "at 17° to its shortest bond (to Si)", "isotope": "17O", "quadrupole_coupling_size_MHz": 2.84, "highest_NQR_line_MHz": 0.808}, "O5": {"Vzz_1e21_V_per_m2": 4.5, "asymmetry": 0.61, "Vzz_axis": "towards a neighbouring Si", "isotope": "17O", "quadrupole_coupling_size_MHz": 2.79, "highest_NQR_line_MHz": 0.786}, "O6": {"Vzz_1e21_V_per_m2": 4.58, "asymmetry": 0.28, "Vzz_axis": "at 13° to its shortest bond (to Si)", "isotope": "17O", "quadrupole_coupling_size_MHz": 2.83, "highest_NQR_line_MHz": 0.837}, "O7": {"Vzz_1e21_V_per_m2": 4.58, "asymmetry": 0.28, "Vzz_axis": "at 13° to its shortest bond (to Si)", "isotope": "17O", "quadrupole_coupling_size_MHz": 2.84, "highest_NQR_line_MHz": 0.838}, "O8": {"Vzz_1e21_V_per_m2": 1.55, "asymmetry": 0.64, "Vzz_axis": "at 18° to its shortest bond (to Pb)", "isotope": "17O", "quadrupole_coupling_size_MHz": 0.961, "highest_NQR_line_MHz": 0.27}, "O9": {"Vzz_1e21_V_per_m2": 1.5, "asymmetry": 0.83, "Vzz_axis": "towards a neighbouring Pb", "isotope": "17O", "quadrupole_coupling_size_MHz": 0.926, "highest_NQR_line_MHz": 0.252}}}, "structure": {"cell": {"a": 12.248, "b": 7.605, "c": 19.495, "beta": 96.88}, "sites": [["Pb", "8f", 0.1207, 0.1256, 0.4835], ["Pb", "8f", 0.1243, 0.3761, 0.9913], ["Pb", "8f", 0.1994, 0.1228, 0.1552], ["Pb", "8f", 0.2323, 0.3736, 0.6573], ["Si", "8f", 0.0235, 0.1595, 0.8305], ["Si", "8f", 0.0234, 0.4106, 0.3306], ["O", "4e", 0, 0.3429, 0.25], ["O", "4e", 0, 0.9079, 0.25], ["O", "8f", 0.0311, 0.3746, 0.8284], ["O", "8f", 0.0795, 0.1059, 0.6286], ["O", "8f", 0.0792, 0.3558, 0.1281], ["O", "8f", 0.139, 0.0868, 0.8687], ["O", "8f", 0.1392, 0.3386, 0.3688], ["O", "8f", 0.2031, 0.376, 0.543], ["O", "8f", 0.2047, 0.1265, 0.0427]], "relaxed_in": "r²SCAN", "starting_structure": "a calculated one from the Materials Project"}, "ground_state": {"method": "r²SCAN", "program": "dft", "energy_above_hull_meV_per_atom": 0, "magnetic_order": "none"}, "notes_on_the_results": {"notes": ["By Löwdin's projections, O1's p orbital along the axis of Vzz holds 1.58 electrons, and the two across it 1.81 each on average; O2's p orbital along the axis of Vzz holds 1.59 electrons, and the two across it 1.81 each on average; O3's p orbital along the axis of Vzz holds 1.59 electrons, and the two across it 1.82 each on average. These counts move charge from anions to cations, so they compare only between sites with like neighbours, and to about 0.03 electron. In our tests such counts followed large changes of a gradient, but not always those of about 10%.", "Where the asymmetry is near 1, Vzz's sign and axis say little.", "The remaining notes are on the crystal's structure and ground state.", "The crystal's relaxation began in space group C2 with 56 atoms in the primitive cell, and ended within 0.03 Å of the higher symmetry of space group C2/c.", "The ground state's band edges weren't searched for again with spin–orbit coupling, so its gap with that may be too wide."]}, "run_times": {"this_property": ["r²SCAN single point with electric field gradients (56 atoms, 42 k-points): 73 s on 16 vCPUs (Intel Xeon).", "r²SCAN single point (56 atoms, 42 k-points): 1.8 min on 16 vCPUs (Intel Xeon).", "Together these used 48 vCPU-minutes."]}}